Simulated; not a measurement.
{"formula": "AgAu5Si", "space_group": "P4/mmm", "property": "relaxed structure and formation energy", "method": {"name": "r²SCAN", "program": "dft", "known_error": "On alloys and other crystals with few anions or none in our tests, it missed measured formation enthalpies by 0.05 eV per atom and volumes by 1.5% on average. Its competing phases and elements may have used one too. Put on one zero, their energies agreed within 0.13 meV per atom in nine of ten, but about one magnetic run in fifty ended in another state."}, "notes": ["A learned potential took the relaxation's first steps, and DFT finished it. No distortion of lower symmetry was looked for, except any that an order of spins or orbitals brings, so the crystal may be unstable against one.", "The values with spin–orbit coupling rest on a further run, with no atom moved. All the others leave it out.", "The hull is built from a list of measured and predicted phases of these elements, in the same method. Most of those were relaxed by a learned potential and then loosely by DFT, which in a few left the potential's cell as it was.", "In our tests the cohesive energies of 22 transition metals missed by 0.4 eV per atom on average, and a compound carries its elements' errors in proportion.", "The states at the Fermi level are averaged over about 0.1 eV.", "A label such as Au1 counts that element's sites, in the structure's order.", "The formation energy is relative to fcc Ag, fcc Au and diamond Si.", "Our list of phases has no other structure of this formula, so none was compared."], "structure": {"cell": {"a": 4.181, "c": 7.03}, "sites": [["Ag", "1a", 0, 0, 0], ["Au", "1c", 0.5, 0.5, 0], ["Au", "4i", 0, 0.5, 0.2918], ["Si", "1d", 0.5, 0.5, 0.5]], "relaxed_in": "r²SCAN", "before_relaxation": {"source": "a calculated one from the Open Quantum Materials Database", "space_group": "P4/mmm", "cell": {"a": 4.239, "c": 7.071}, "sites": [["Ag", "1a", 0, 0, 0], ["Au", "1c", 0.5, 0.5, 0], ["Au", "4i", 0, 0.5, 0.2915], ["Si", "1d", 0.5, 0.5, 0.5]]}}, "values": {"formation_energy_eV_per_atom": -0.035, "energy_above_hull_meV_per_atom": 6, "cohesive_energy_eV_per_atom": 3.56, "band_gap_eV": 0.0, "states_at_fermi_level_per_eV_per_atom": 0.29, "unenhanced_sommerfeld_coefficient_mJ_per_K2_per_mol_of_atoms": 0.68, "density_g_per_cm3": 15.14, "volume_Å3_per_atom": 17.56, "magnetic_order": "none", "formation_energy_with_spin_orbit_eV_per_atom": -0.041, "band_gap_with_spin_orbit_eV": 0.0, "states_at_fermi_level_with_spin_orbit_per_eV_per_atom": 0.3, "dimensions_of_bonding": 3, "is_polar": false, "nearest_neighbours_Å": {"Au–Si": 2.55, "Ag–Au": 2.93, "Au–Au": 2.93}, "neighbours": {"Ag": "12 Au (8 at 2.93 and 4 at 2.96 Å) [cuboctahedron]", "Au1": "8 Au at 2.93 Å and 4 Ag at 2.96 Å [cuboctahedron]", "Au2": "2 Si at 2.55 Å (110° apart), 7 Au (3 at 2.93 and 4 at 2.96 Å) and 2 Ag at 2.93 Å", "Si": "8 Au at 2.55 Å [cube]"}, "lowest_mixture_of_other_formulas": [{"formula": "AgAu3", "space_group": "Pm-3m", "share_of_atoms": 0.571, "formation_energy_eV_per_atom": -0.06, "structure_is_from": "the Materials Project"}, {"formula": "Au4Si", "space_group": "I-42m", "share_of_atoms": 0.357, "formation_energy_eV_per_atom": -0.019, "structure_is_from": "OQMD"}, {"formula": "Si", "share_of_atoms": 0.071}], "energy_above_that_mixture_meV_per_atom": 6}, "notes_on_the_results": {"notes": ["The relaxed crystal is itself among the listed phases, one from OQMD.", "No lower state came from starting with parallel spins."]}, "run_times": {"relaxation_and_ground_state": ["The learned potential PET-MAD, first guess at the structure, which DFT may not use (7 atoms): 21 s on 4 vCPUs (AMD EPYC).", "r²SCAN single point, 5 runs (7 atoms): from 5 s (72 k-points, spin-polarised) to 8 s (720 k-points) on 4 vCPUs, summing to 30 s.", "r²SCAN relaxation (7 atoms, 294 k-points, 5 steps): 8 s on 4 vCPUs (Intel Xeon 6975P-C).", "r²SCAN single point with band energies (7 atoms, 384 k-points, bands at 186 k-points): 13 s on 4 vCPUs (Intel Xeon 6975P-C).", "r²SCAN single point with density of states (7 atoms, 144 k-points, 1,152-point k-mesh for the density of states): 8 s on 4 vCPUs (Intel Xeon 6975P-C).", "r²SCAN+SOC single point with density of states (7 atoms, 144 k-points, 1,152-point k-mesh for the density of states): 27 s on 4 vCPUs (Intel Xeon 6975P-C).", "Together these used 7.1 vCPU-minutes."]}}